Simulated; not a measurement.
{"material": "amorphous SiO₂/largely crystalline HfO₂ with an oxide layer of 75% La and 25% P", "family": "dipole layers between amorphous silica and largely crystalline hafnia", "design": {"dopant": "La", "codopant": "P", "share": 25}, "added_cations_1e14_per_cm2": {"La": 5.44, "P": 1.81}, "method": "Learned potentials made this structure. NEP89 quenched the two films, and PET-MAD relaxed them, and then, with every mass set to 25 u, melted the middle of the stack at 5000 K, held it at 3200 K for 4.5 ps, cooled it to 1400 K in 9 ps and then to 100 K, and relaxed it. r²SCAN at 500 eV (PAW, Γ point, dipole correction) then relaxed it for up to 12 steps, towards 0.12 eV/Å. Atoms tagged 0 stayed where the potentials put them, and those tagged 2 moved as one body. The undoped stacks' and crystalline oxides' values were calculated beforehand in the DFT code, with the same PAW files. A threshold shift is the vacuum step of a blank, which is the same stack with a layer of HfO₂, less this stack's. In trials with P alone, no chain of bonds joined the silica to the hafnia in 3 of 16 cells. The shift of such a cell is that of two separate faces with the oxide between them, and not of a bonded gate stack.", "check_against_measurements": "This method missed its check: for six elements, differences between mean shifts were 0.32 V off, where 0.25 was allowed and predicting no change gives 0.44. That supports a large change's direction, and not its size. The other quantities are unchecked. No measured shift was compared for P.", "limits": "There is no silicon channel, gate metal or fixed charge, and the layer was put at the interface by hand. The potentials have no explicit long-range electrostatics. PET-MAD's energies favour large dipoles more than r²SCAN's do, so it probably exaggerates differences between layers. The slab's free faces can set its gap. The melt's height is fixed by an assumed volume for each oxide, which the added thickness mostly repeats.", "note": "This is one small glass. Its step scatters from glass to glass by 0.6 to 1.2 V, depending on the layer, so only the mean of many is a prediction. A state's shares are as the DFT code divides it among the atoms, and another division would give other shares.", "zero_of_the_shifts": "The blank only adds HfO₂ to HfO₂, which should shift nothing, yet its vacuum step lies 0.26 ± 0.05 V from that of the stack with no layer, for an unknown cause. So the zero of these shifts is unsure by about that much, and those from the blank were mostly more negative than the measured ones.", "threshold_shift_of_all_cells_V": {"mean": -0.515, "standard_error": 0.074, "cells": 128, "mean_from_the_stack_with_no_layer": -0.25}, "r2SCAN": {"vacuum_step_hafnia_less_silica_eV": 0.138, "slab_gap_eV": 4.037, "highest_filled_state_shares": {"Si": 0.0, "O": 0.95, "Hf": 0.04, "La": 0.0, "P": 0.0}, "lowest_empty_state_shares": {"Si": 0.28, "O": 0.67, "Hf": 0.0, "La": 0.04, "P": 0.01}, "threshold_shift_V": -2.113, "largest_force_left_eV_per_angstrom": 0.186, "dopants": {"La": {"effective_coordination_number": 4.87, "oxygen_bond_angstrom": 2.399, "share_of_its_oxygens_on_Si": 0.33, "share_of_its_oxygens_on_Hf": 0.52}, "P": {"effective_coordination_number": 3.92, "oxygen_bond_angstrom": 1.532, "share_of_its_oxygens_on_Si": 0.62, "share_of_its_oxygens_on_Hf": 0.0}}, "Si_O_Si_bridges": 42, "oxygens_on_one_Si": 12, "O_O_bonds": 0}, "structure_from_the_learned_potentials": {"cell_angstrom": [10.5, 10.5, 30.0], "elements": "Si Si O O O Si O Si Si O O Si O O Si O O O O O O Si O O Si Si Si Si O O O Si O O O O Si O Si O O O O O Si O O O Si O O Si O Si O O Si O O O Si O Si O O O O O Si O Si O O O O Hf O Hf O Hf O O Hf O Hf Hf O O Hf O O O Hf O Hf O Hf O O O Hf O Hf O Hf Hf O Hf O O O O O O O O O O O O Hf O O O O Hf Hf O O Hf O O O Hf Hf Hf O Hf O O Hf O O O O O La O P O O La O O La O O O La La O La O O O P", "tags": "0110110001000111101101101011110110011101111111001001001110100000110001002121111122221222211212122111112211122121112121212212121212222122211122111111111111111111111111", "positions_angstrom": [[5.265, 9.789, 6.353], [7.535, 5.78, 9.355], [4.658, 4.202, 16.036], [4.364, 3.748, 6.758], [8.554, 5.178, 10.482], [5.676, 4.802, 14.947], [2.082, 4.79, 7.409], [4.171, 7.804, 8.367], [0.012, 1.104, 7.08], [2.796, 8.993, 11.885], [4.382, 6.175, 8.086], [0.307, 8.926, 6.089], [2.952, 1.602, 7.563], [1.09, 9.573, 14.581], [9.56, 8.095, 11.515], [9.018, 10.215, 14.663], [6.42, 6.043, 12.32], [5.263, 8.869, 7.731], [9.204, 2.607, 10.815], [10.256, 9.28, 12.348], [6.665, 4.502, 8.879], [3.162, 7.564, 11.255], [1.782, 2.928, 9.304], [0.81, 10.486, 6.192], [10.077, 9.221, 14.002], [8.231, 9.89, 6.326], [1.866, 0.51, 14.309], [6.696, 7.459, 11.576], [4.003, 6.558, 12.166], [2.158, 0.815, 12.725], [0.596, 0.721, 8.578], [6.026, 10.244, 12.546], [4.858, 4.436, 13.516], [3.448, 6.298, 5.718], [4.139, 8.991, 5.427], [8.097, 7.971, 12.147], [3.12, 0.094, 11.645], [6.684, 2.826, 11.003], [2.056, 1.378, 8.896], [5.868, 6.39, 15.258], [9.477, 8.22, 9.913], [3.231, 0.58, 15.15], [6.677, 7.001, 10.016], [7.358, 0.579, 11.941], [9.753, 4.092, 10.365], [4.66, 0.481, 11.989], [1.498, 8.148, 5.298], [10.365, 4.466, 8.885], [7.91, 2.112, 11.772], [6.758, 9.815, 5.667], [2.825, 8.132, 7.508], [5.808, 3.482, 9.83], [8.307, 6.558, 8.178], [2.994, 7.885, 5.901], [3.93, 7.964, 9.914], [2.762, 0.571, 10.119], [4.994, 5.278, 12.146], [8.932, 0.849, 6.717], [10.221, 6.693, 12.04], [9.318, 9.075, 5.4], [3.603, 5.219, 6.978], [0.397, 2.699, 6.97], [4.455, 2.186, 7.365], [5.073, 0.924, 6.528], [4.791, 4.41, 10.762], [1.844, 6.602, 10.939], [5.297, 2.321, 8.764], [10.45, 8.149, 7.507], [1.056, 3.74, 8.078], [5.802, 8.77, 11.805], [9.045, 8.014, 8.337], [8.076, 9.159, 7.759], [2.101, 5.747, 24.642], [5.639, 7.141, 20.813], [9.096, 5.746, 24.639], [9.06, 8.619, 19.222], [7.342, 7.411, 18.944], [3.83, 6.006, 20.6], [9.126, 8.859, 17.17], [7.335, 0.775, 20.595], [9.09, 2.937, 24.698], [2.095, 0.496, 24.648], [0.347, 1.788, 24.276], [0.351, 0.534, 22.693], [9.016, 3.331, 19.472], [9.103, 9.626, 23.179], [9.101, 0.498, 24.65], [0.347, 3.261, 22.89], [3.848, 7.036, 24.275], [5.581, 1.933, 20.9], [3.946, 7.402, 19.053], [5.598, 8.186, 24.702], [7.374, 6.069, 20.557], [5.594, 0.496, 24.635], [2.084, 8.604, 19.217], [7.356, 0.529, 22.692], [2.099, 4.374, 23.171], [9.124, 7.136, 20.734], [3.876, 4.68, 18.97], [10.299, 1.914, 18.764], [5.644, 3.356, 19.455], [5.564, 9.895, 20.987], [9.094, 4.372, 23.173], [7.334, 5.783, 22.693], [0.374, 5.97, 20.535], [3.826, 0.785, 20.542], [0.322, 4.498, 19.069], [5.591, 4.376, 23.175], [2.101, 2.938, 24.699], [2.136, 4.651, 20.994], [2.098, 8.188, 24.701], [2.063, 5.613, 16.273], [2.108, 9.939, 20.995], [2.05, 1.914, 20.362], [7.353, 8.507, 22.89], [9.058, 1.948, 20.943], [5.594, 5.744, 24.653], [9.122, 9.896, 20.961], [3.836, 0.527, 22.687], [0.398, 9.889, 18.998], [5.599, 9.618, 23.172], [5.591, 2.936, 24.699], [2.079, 7.161, 20.7], [3.849, 8.503, 22.882], [0.306, 7.318, 18.887], [3.843, 1.787, 24.269], [2.152, 3.406, 18.98], [3.845, 3.251, 22.874], [5.548, 4.62, 21.036], [7.348, 7.036, 24.277], [0.351, 8.507, 22.88], [0.353, 5.784, 22.688], [7.341, 3.256, 22.88], [0.293, 0.75, 20.5], [0.351, 7.04, 24.271], [2.1, 9.624, 23.173], [3.853, 5.78, 22.691], [5.694, 8.614, 19.306], [3.824, 9.964, 18.996], [2.246, 8.315, 17.21], [7.344, 1.79, 24.271], [9.103, 8.186, 24.702], [1.984, 2.757, 17.177], [7.301, 2.164, 19.013], [7.174, 4.154, 14.869], [4.167, 2.066, 18.803], [10.044, 0.746, 16.652], [0.852, 1.636, 14.85], [0.974, 5.813, 12.004], [9.105, 4.636, 21.049], [6.118, 10.011, 14.124], [2.119, 3.702, 15.127], [9.664, 7.758, 14.558], [1.643, 5.567, 13.298], [0.402, 7.133, 16.461], [7.338, 9.947, 19.091], [5.532, 8.848, 17.159], [0.48, 4.465, 11.403], [4.031, 6.548, 16.895], [4.494, 0.432, 16.918], [8.274, 2.673, 13.259], [7.35, 8.511, 15.468], [8.385, 2.202, 15.791], [7.336, 4.639, 19.096], [9.715, 4.119, 14.803], [8.473, 3.285, 14.725]]}, "structure_after_r2SCAN": {"cell_angstrom": [10.5, 10.5, 30.0], "elements": "Si Si O O O Si O Si Si O O Si O O Si O O O O O O Si O O Si Si Si Si O O O Si O O O O Si O Si O O O O O Si O O O Si O O Si O Si O O Si O O O Si O Si O O O O O Si O Si O O O O Hf O Hf O Hf O O Hf O Hf Hf O O Hf O O O Hf O Hf O Hf O O O Hf O Hf O Hf Hf O Hf O O O O O O O O O O O O Hf O O O O Hf Hf O O Hf O O O Hf Hf Hf O Hf O O Hf O O O O O La O P O O La O O La O O O La La O La O O O P", "tags": "0110110001000111101101101011110110011101111111001001001110100000110001002121111122221222211212122111112211122121112121212212121212222122211122111111111111111111111111", "positions_angstrom": [[5.265, 9.789, 6.353], [7.513, 5.804, 9.362], [4.832, 3.994, 16.118], [4.364, 3.748, 6.758], [8.545, 5.209, 10.477], [5.584, 4.856, 14.983], [2.082, 4.79, 7.409], [4.171, 7.804, 8.367], [0.012, 1.104, 7.08], [2.836, 9.034, 11.876], [4.382, 6.175, 8.086], [0.307, 8.926, 6.089], [2.952, 1.602, 7.563], [1.044, 9.973, 14.362], [9.534, 8.167, 11.479], [8.915, 10.366, 14.397], [6.373, 6.062, 12.299], [5.263, 8.869, 7.731], [9.211, 2.638, 10.773], [10.247, 9.388, 12.206], [6.665, 4.502, 8.879], [3.161, 7.602, 11.231], [1.79, 2.925, 9.308], [0.81, 10.486, 6.192], [10.065, 9.399, 13.872], [8.231, 9.89, 6.326], [1.701, 0.89, 13.891], [6.669, 7.495, 11.588], [3.974, 6.587, 12.15], [2.093, 0.96, 12.318], [0.596, 0.721, 8.578], [5.999, 10.404, 12.499], [4.736, 4.469, 13.541], [3.448, 6.298, 5.718], [4.139, 8.991, 5.427], [8.088, 7.977, 12.124], [3.153, 0.103, 11.481], [6.677, 2.886, 11.0], [2.056, 1.378, 8.896], [5.564, 6.461, 15.183], [9.445, 8.267, 9.883], [3.028, 1.251, 14.75], [6.653, 7.041, 10.016], [7.371, 0.667, 11.914], [9.744, 4.126, 10.36], [4.672, 0.555, 11.792], [1.498, 8.148, 5.298], [10.365, 4.466, 8.885], [7.924, 2.198, 11.751], [6.758, 9.815, 5.667], [2.825, 8.132, 7.508], [5.787, 3.5, 9.83], [8.307, 6.558, 8.178], [2.994, 7.885, 5.901], [3.971, 7.999, 9.913], [2.848, 0.439, 9.924], [4.949, 5.29, 12.157], [8.932, 0.849, 6.717], [10.203, 6.753, 11.94], [9.318, 9.075, 5.4], [3.603, 5.219, 6.978], [0.397, 2.699, 6.97], [4.455, 2.186, 7.365], [5.073, 0.924, 6.528], [4.754, 4.42, 10.762], [1.843, 6.669, 10.844], [5.297, 2.321, 8.764], [10.45, 8.149, 7.507], [1.056, 3.74, 8.078], [5.823, 8.823, 11.944], [9.045, 8.014, 8.337], [8.076, 9.159, 7.759], [1.6, 6.148, 24.059], [5.136, 7.543, 20.287], [8.595, 6.148, 24.056], [8.553, 8.98, 18.778], [6.842, 7.806, 18.423], [3.344, 6.378, 20.037], [8.688, 9.044, 16.767], [6.805, 1.216, 20.015], [8.588, 3.338, 24.115], [1.594, 0.897, 24.065], [-0.154, 2.189, 23.693], [-0.15, 0.936, 22.11], [8.497, 3.703, 18.868], [8.602, 10.027, 22.596], [8.6, 0.899, 24.067], [-0.154, 3.662, 22.307], [3.347, 7.438, 23.692], [5.075, 2.362, 20.244], [3.47, 7.801, 18.52], [5.097, 8.588, 24.119], [6.853, 6.429, 19.989], [5.093, 0.897, 24.052], [1.596, 8.958, 18.677], [6.855, 0.93, 22.109], [1.598, 4.775, 22.588], [8.586, 7.514, 20.256], [3.369, 5.074, 18.426], [9.875, 2.343, 18.293], [5.136, 3.797, 18.729], [5.057, 10.313, 20.429], [8.593, 4.773, 22.59], [6.833, 6.184, 22.109], [-0.134, 6.339, 20.008], [3.329, 1.202, 19.93], [-0.204, 4.974, 18.383], [5.09, 4.777, 22.592], [1.6, 3.34, 24.116], [1.592, 5.039, 20.392], [1.597, 8.59, 24.118], [1.783, 5.53, 16.198], [1.619, 10.349, 20.412], [1.574, 2.351, 19.803], [6.852, 8.908, 22.307], [8.524, 2.356, 20.367], [5.092, 6.146, 24.07], [8.643, 10.313, 20.396], [3.335, 0.928, 22.104], [-0.043, 10.305, 18.43], [5.098, 10.019, 22.588], [5.09, 3.338, 24.116], [1.606, 7.55, 20.163], [3.348, 8.904, 22.299], [-0.215, 7.73, 18.487], [3.342, 2.188, 23.685], [1.636, 3.804, 18.373], [3.344, 3.652, 22.291], [5.086, 5.014, 20.409], [6.846, 7.437, 23.694], [-0.15, 8.908, 22.297], [-0.148, 6.185, 22.104], [6.84, 3.658, 22.297], [-0.179, 1.164, 19.962], [-0.15, 7.441, 23.687], [1.599, 10.026, 22.59], [3.352, 6.181, 22.108], [5.186, 9.008, 18.815], [3.365, 10.354, 18.383], [1.623, 8.37, 16.722], [6.843, 2.191, 23.688], [8.602, 8.588, 24.119], [1.381, 2.791, 16.719], [6.801, 2.555, 18.386], [7.146, 4.488, 14.675], [3.654, 2.455, 18.195], [10.054, 1.042, 16.301], [0.603, 2.018, 14.185], [0.96, 5.906, 11.916], [8.62, 5.011, 20.443], [5.936, 10.414, 14.09], [2.023, 3.78, 14.809], [9.776, 7.91, 14.383], [1.652, 5.728, 13.208], [-0.136, 6.793, 16.288], [6.813, 10.359, 18.521], [5.092, 9.172, 16.638], [0.491, 4.527, 11.372], [3.522, 7.059, 16.372], [4.506, 0.942, 16.419], [8.274, 2.921, 13.161], [7.1, 8.702, 15.301], [8.362, 2.58, 15.676], [6.873, 5.06, 18.46], [9.628, 4.538, 14.65], [8.437, 3.619, 14.584]]}, "run_times": ["melt and quench of 2 cells with the learned potential PET-MAD, 64 runs (166 atoms): 2,518 to 6,995 s each on 4 vCPUs (AMD EPYC, Intel Xeon).", "r²SCAN relaxation, 128 runs (166 atoms): 120 to 967 s each on 16 vCPUs (AMD EPYC, Intel Xeon).", "HSE06 single point, 4 runs (166 atoms): 465 to 1,938 s each on 16 vCPUs (AMD EPYC, Intel Xeon)."]}